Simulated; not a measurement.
{"what": "The least recoil energy that knocks H off a surface, as in sputtering and in the ion step of plasma atomic layer etching", "surface": "Si(110), with one H on each top Si atom, then modified (added H: 12 in the cell, or 9.6 per nm²)", "kick": "It's given to the H atom, along the outward normal.", "series": "Other records change the material, its ending, the modifier, its coverage, the kicked atoms or the angle.", "method": "Born–Oppenheimer molecular dynamics in plane-wave PAW DFT, with r²SCAN in VASP, a cutoff of 400 eV and no dipole correction. It has a shifted 2×2 mesh, Gaussian smearing of 0.08 eV, whose free energy it follows, and the PAW files H and Si.", "search": "The kicked atoms are given one common velocity, and the rest start still, at 0 K. Velocity Verlet moves them on VASP's forces, with no thermostat and a time step that keeps each move under about 0.1 Å. As bonds stretch, the electrons are solved again from spin-polarised starts, and a lower state is taken. A trial near the threshold then goes back to about where that state became the lower. The energy that it still gains is added to the outward motion of the kicked atoms and their ligands. A trial ends once the leading atom has turned back, or has come clear, with whatever it carries, by 2.5 Å more than the covalent radii's sum and at least 4 Å, or by 0.8 Å less once it's over the whole slab and pulled by under 0.2 eV/Å. One that does neither in 1.6 ps or 700 steps, or that nears the slab's next image, counts as not leaving. One that is clear counts as leaving if it has energy to spare. That is its kinetic energy along the normal, less the binding that remains and the numerical drift of the total energy, of which a hot molecule, or one with atoms that weren't kicked, is charged only its rise's share. The binding comes from the slab and the fragment calculated apart, each neutral and as it stands. Kicks are tried until one that takes it off and one that doesn't lie within 6%. That assumes that a stronger kick never does less, which can fail where the atom runs into others or can take them with it. Where that seemed likely, a weaker kick was tried too.", "limits": "This is one site and one direction, and counts only the first flight. What leaves is taken to be neutral, and the electrons stay in their lowest state that was found. Their total spin is free to change, which a real flight may be too quick for, and would then cost more. There are no vibrations, which would spread the threshold, and no spin–orbit coupling, which would lower it for a heavy open-shell atom. It isn't the ion energy at which sputtering begins, since an ion passes on only part of its energy, and that has to be turned outwards.", "check_against_measurements": "Three thresholds in r²SCAN were checked against electron-beam damage. A threshold's largest part is the energy to free an atom, which was checked by 24 elements' cohesive energies, without zero-point or spin–orbit terms. In r²SCAN those are a mean of 0.36 eV (6%) off, and the differences between elements 0.51 eV (25%), of which 94% have the right sign. The three thresholds meet the marks that were set beforehand, but those differences miss theirs, of 20%, so a comparison between elemental solids is rough. Its bonds to other elements weren't checked.", "slab": "H₃₆Si₆₀, over 125 Å². The slab was cut from the bulk crystal, with 5 atomic layers and an H-capped back. The lowest layer and its H are held. The modified layer is the lowest, in r²SCAN+rVV10 in our DFT code, of those that learned potentials proposed after 15,885 trial structures. A plasma leaves a layer that is less ordered, and often thicker. Its lattice is r²SCAN+rVV10's, from our DFT code. Its free atoms were relaxed in r²SCAN in VASP, to a largest force of 0.03 eV/Å.", "threshold_in_r²SCAN": {"eV": 3.83, "between_eV": [3.728, 3.933], "found": "as the middle of those two kicks, to within 2.7%", "the_H_leaves_just_above_it_as": "H", "ratio_to_the_frozen_removal_energy": 1.03}, "the_kicked_atoms": {"about": "In r²SCAN, before the kick. Bonds are judged by distance, up to 1.25 times the covalent radii's sum, but none is counted between a compound's cations, and only one for an H on a non-metal. Bader's charges scatter by about 0.1 e between like atoms, and divide a bond between the host's own atoms unreliably.", "kicked_mass_Da": 1.0, "depth_of_the_H_under_the_highest_atom_Å": 0.0, "bonds_to_the_rest_Å": {"H–Si": [1.49]}, "Bader_charges_e": {"the_kicked_H": -0.62, "mean_of_the_atoms_that_hold_it": {"Si": 1.24}}, "the_slab's_gap_on_these_k_points_eV": 2.23}, "frozen_removal_energy": {"about": "The energy to take the kicked atoms far away with every atom frozen, theirs and the slab's, as single points on the r²SCAN structure. The slab and the free atoms are each neutral, and each the lowest that a few starting spins led to. The other methods start from r²SCAN's electronic states, and only rVV10 has long-range dispersion. Nothing relaxes, so it's more than a desorption energy.", "eV": {"r²SCAN": 3.72, "r²SCAN+rVV10": 3.73, "PBEsol": 3.77, "RPBE": 3.6, "HSE06": 3.71}, "the_methods": "agree that it costs energy", "spread_eV": 0.17, "spread_%_of_r²SCAN's": 4.5, "moments_in_r²SCAN_μB": {"free H": 1, "the slab that is left": 1.0}}, "trials_in_r²SCAN": [{"kick_eV": 3.728, "outcome": "the H turned back", "after_fs": 37, "steps_calculated": 38, "highest_rise_Å": 2.2, "gained_by_changes_of_spin_state_eV": 0.03, "drift_of_the_total_energy_%_of_the_kick": 0.0}, {"kick_eV": 3.933, "outcome": "H leaves", "after_fs": 21, "steps_calculated": 34, "highest_rise_Å": 2.47, "kinetic_energy_along_the_normal_eV": 0.16, "binding_that_remains_eV": 0.08, "spare_eV": 0.08, "gained_by_changes_of_spin_state_eV": 0.04, "drift_of_the_total_energy_%_of_the_kick": 0.1}, {"kick_eV": 5.514, "outcome": "H leaves", "after_fs": 10, "steps_calculated": 27, "highest_rise_Å": 2.4, "kinetic_energy_along_the_normal_eV": 1.81, "binding_that_remains_eV": 0.08, "spare_eV": 1.73, "gained_by_changes_of_spin_state_eV": 0.01, "drift_of_the_total_energy_%_of_the_kick": 0.1}], "the_slowest_flight_that_left": {"about": "In r²SCAN, after the kick of 3.933 eV. The rise, the kinetic energy and the pull are along the normal, for the centre of mass of the kicked atoms with any ligands that hung on them, less any that have broken away. Their moment is that within the PAW spheres, which hold only part of it.", "columns": ["fs", "rise_Å", "kinetic_energy_eV", "the_cell's_potential_energy_eV", "pull_back_eV_per_Å", "moment_μB"], "rows": [[2.07, 0.53, 2.78, 1.15, 3.07, 0.0], [4.78, 1.05, 1.28, 2.62, 2.57, 0.0], [8.86, 1.57, 0.56, 3.29, 0.85, 0.32], [14.74, 2.07, 0.27, 3.55, 0.36, 0.36]], "hardest_pull_eV_per_Å": 3.07, "at_a_rise_of_Å": 0.53, "as_H_comes_clear": {"angle_from_the_normal_deg": 25, "kinetic_energy_of_its_sideways_motion_eV": 0.04, "kinetic_energy_of_the_slab_eV": 0.09, "largest_move_of_an_atom_of_the_slab_Å": 0.39}}, "least_energy_of_a_particle_that_could_give_the_kick": {"about": "By the kinematics of one elastic head-on collision, from the r²SCAN threshold. They hold only for one direct hit from behind the atom, as by an electron that has crossed a thin foil, and aren't thresholds for a plasma's ions.", "an_ion_eV": {"He": 5.96, "Ne": 21.1, "Ar": 39.9, "Kr": 81.5, "Xe": 127.0}, "an_electron_keV": 1.76}, "tests_of_the_method": {"The frozen removal energy in r²SCAN on a Γ-centred 3×3 mesh": {"eV": 3.72, "difference_eV": 0.0, "difference_%": 0.0}, "The frozen removal energy in r²SCAN with harder or semicore PAW files at 600 eV": {"eV": 3.72, "difference_eV": -0.01, "difference_%": -0.2}}, "structure": {"about": "In Å, with atoms counted from 0.", "cell": [[11.531, 0.0, 0.0], [0.0, 10.872, 0.0], [0.0, 0.0, 28.1]], "symbols": ["Si", "Si", "Si", "Si", "Si", "Si", "Si", "Si", "Si", "Si", "Si", "Si", "H", "H", "H", "H", "H", "H", "H", "H", "H", "H", "H", "H", "Si", "Si", "Si", "Si", "Si", "Si", "Si", "Si", "Si", "Si", "Si", "Si", "Si", "Si", "Si", "Si", "Si", "Si", "Si", "Si", "Si", "Si", "Si", "Si", "H", "H", "Si", "Si", "Si", "Si", "Si", "Si", "Si", "Si", "Si", "Si", "Si", "Si", "Si", "Si", "Si", "Si", "Si", "Si", "Si", "Si", "Si", "Si", "Si", "Si", "H", "H", "H", "H", "H", "H", "H", "H", "H", "H", "H", "H", "H", "H", "H", "H", "H", "H", "H", "H", "H", "H"], "positions": [[9.609, 4.077, 3.214], [9.609, 9.513, 3.214], [1.922, 4.077, 3.214], [1.922, 9.513, 3.214], [5.766, 4.077, 3.214], [5.766, 9.513, 3.214], [7.687, 0.0, 3.214], [7.687, 5.436, 3.214], [0.0, 0.0, 3.214], [0.0, 5.436, 3.214], [3.844, 0.0, 3.214], [3.844, 5.436, 3.214], [9.609, 3.203, 2.0], [9.609, 8.639, 2.0], [1.922, 3.203, 2.0], [1.922, 8.639, 2.0], [5.766, 3.203, 2.0], [5.766, 8.639, 2.0], [7.687, 0.874, 2.0], [7.687, 6.31, 2.0], [0.0, 0.874, 2.0], [0.0, 6.31, 2.0], [3.844, 0.874, 2.0], [3.844, 6.31, 2.0], [-0.006, 6.793, 5.134], [3.847, 6.801, 5.121], [7.687, 6.796, 5.131], [9.609, 2.719, 5.13], [1.919, 2.709, 5.114], [5.77, 2.718, 5.132], [1.913, 9.516, 7.026], [5.766, 9.519, 7.055], [9.61, 9.501, 7.061], [-0.002, 5.433, 7.056], [3.848, 5.432, 7.028], [7.69, 5.439, 7.053], [3.824, 1.381, 8.921], [7.679, 1.354, 8.961], [0.002, 1.373, 8.986], [1.931, 8.142, 8.918], [5.769, 8.156, 8.971], [9.63, 8.138, 8.985], [5.876, 3.863, 10.996], [9.561, 4.094, 10.877], [1.403, 4.808, 12.513], [0.802, 7.873, 14.681], [7.689, 10.857, 10.868], [-0.138, 11.07, 11.019], [1.968, 9.012, 10.125], [6.268, 2.862, 12.027], [-0.005, 12.226, 5.135], [3.847, 12.232, 5.123], [7.69, 12.228, 5.13], [9.609, 8.156, 5.131], [1.917, 8.149, 5.119], [5.768, 8.158, 5.133], [1.92, 14.959, 7.007], [5.769, 14.951, 7.052], [9.606, 14.947, 7.051], [-0.006, 10.873, 7.066], [3.838, 10.865, 7.034], [7.694, 10.866, 7.048], [3.848, 6.811, 8.921], [7.682, 6.79, 8.978], [0.026, 6.774, 8.991], [1.918, 13.602, 8.903], [5.758, 13.578, 8.962], [9.604, 13.593, 8.971], [5.912, 9.334, 10.997], [9.623, 9.537, 10.877], [2.793, 8.523, 13.644], [0.653, 16.408, 14.608], [7.629, 16.281, 10.881], [-0.228, 16.525, 11.054], [1.962, 14.501, 10.093], [3.95, 7.856, 14.295], [-0.528, 12.066, 12.056], [2.761, 8.1, 12.221], [1.466, 3.324, 12.453], [4.627, 9.957, 11.395], [9.543, 3.237, 12.099], [2.764, 5.351, 12.277], [4.565, 4.42, 11.406], [3.764, 0.546, 10.151], [0.777, 8.354, 16.088], [10.687, 6.736, 11.883], [2.992, 9.993, 13.699], [1.158, 10.482, 11.446], [1.499, 15.839, 15.692], [6.26, 8.336, 12.047], [3.807, 5.963, 10.143], [7.732, 11.706, 12.094], [9.552, 8.711, 12.115], [-0.347, 8.486, 13.962], [-0.747, 15.953, 14.823], [7.677, 17.125, 12.109]], "held_atoms": [0, 1, 2, 3, 4, 5, 6, 7, 8, 9, 10, 11, 12, 13, 14, 15, 16, 17, 18, 19, 20, 21, 22, 23], "kicked_atoms": [84], "direction_of_the_kick": [0, 0, 1], "moves_of_over_0.2_Å_by_the_end_of_the_trial_at_3.933_eV": {"H 84": [0.01, -0.48, 2.47], "H 93": [-0.04, 0.14, 0.36]}}, "run_times": ["r²SCAN relaxation in VASP (96 atoms): 228 s on 32 vCPUs (AMD EPYC).", "single point in VASP (r²SCAN), 8 runs (95 to 96 atoms): 58 to 699 s each on 32 vCPUs (AMD EPYC, Intel Xeon).", "single points of a free atom or molecule in VASP, in several spin states (r²SCAN), 2 runs (1 atoms): 19 to 30 s each on 16 vCPUs (AMD EPYC, Intel Xeon).", "a leg of a r²SCAN trajectory in VASP, 3 runs (96 atoms): 1,890 to 3,534 s each on 32 vCPUs (Intel Xeon).", "single points in VASP (r²SCAN, r²SCAN+rVV10, PBEsol, RPBE), 2 runs (95 to 96 atoms): 114 to 335 s each on 32 vCPUs (AMD EPYC).", "single points of a free atom or molecule in VASP, in several spin states (r²SCAN, r²SCAN+rVV10, PBEsol, RPBE) (1 atoms): 44 s on 16 vCPUs (Intel Xeon).", "r²SCAN single point in VASP, with Bader's charges by critic2 (96 atoms): 111 s on 32 vCPUs (AMD EPYC).", "single points in VASP (r²SCAN, HSE06), 2 runs (95 to 96 atoms): 995 to 2,816 s each on 32 vCPUs (AMD EPYC).", "single points of a free atom or molecule in VASP, in several spin states (r²SCAN, HSE06) (1 atoms): 64 s on 16 vCPUs (AMD EPYC)."]}